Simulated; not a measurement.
{"material": "amorphous SiO₂/largely crystalline HfO₂ with an oxide layer of 50% Al and 50% W", "family": "dipole layers between amorphous silica and largely crystalline hafnia", "design": {"dopant": "Al", "codopant": "W", "share": 50}, "added_cations_1e14_per_cm2": {"Al": 3.63, "W": 3.63}, "method": "Learned potentials made this structure. NEP89 quenched the two films, and PET-MAD relaxed them, and then, with every mass set to 25 u, melted the middle of the stack at 5000 K, held it at 3200 K for 4.5 ps, cooled it to 1400 K in 9 ps and then to 100 K, and relaxed it. r²SCAN at 500 eV (PAW, Γ point, dipole correction) then relaxed it for up to 12 steps, towards 0.12 eV/Å. Atoms tagged 0 stayed where the potentials put them, and those tagged 2 moved as one body. The undoped stacks' and crystalline oxides' values were calculated beforehand in the DFT code, with the same PAW files. A threshold shift is the vacuum step of a blank, which is the same stack with a layer of HfO₂, less this stack's.", "check_against_measurements": "This method missed its check: for six elements, differences between mean shifts were 0.32 V off, where 0.25 was allowed and predicting no change gives 0.44. That supports a large change's direction, and not its size. The other quantities are unchecked. Measured with Al alone, in other stacks: +40 mV for each 10¹⁴/cm² (Suarez-Segovia et al., IEEE Electron Device Letters), and +0.12 V for 0.56 nm of its oxide (Zheng et al., IEEE Transactions on Electron Devices, 2022). No measured shift was compared for W.", "limits": "There is no silicon channel, gate metal or fixed charge, and the layer was put at the interface by hand. The potentials have no explicit long-range electrostatics. PET-MAD's energies favour large dipoles more than r²SCAN's do, so it probably exaggerates differences between layers. The slab's free faces can set its gap. The melt's height is fixed by an assumed volume for each oxide, which the added thickness mostly repeats.", "note": "This is one small glass. Its step scatters from glass to glass by 0.6 to 1.2 V, depending on the layer, so only the mean of many is a prediction. A state's shares are as the DFT code divides it among the atoms, and another division would give other shares.", "zero_of_the_shifts": "The blank only adds HfO₂ to HfO₂, which should shift nothing, yet its vacuum step lies 0.26 ± 0.05 V from that of the stack with no layer, for an unknown cause. So the zero of these shifts is unsure by about that much, and those from the blank were mostly more negative than the measured ones.", "threshold_shift_of_all_cells_V": {"mean": 0.095, "standard_error": 0.073, "cells": 124, "mean_from_the_stack_with_no_layer": 0.362}, "r2SCAN": {"vacuum_step_hafnia_less_silica_eV": -0.804, "slab_gap_eV": 3.423, "highest_filled_state_shares": {"O": 0.95, "Si": 0.0, "Hf": 0.04, "W": 0.0, "Al": 0.0}, "lowest_empty_state_shares": {"O": 0.39, "Si": 0.01, "Hf": 0.02, "W": 0.57, "Al": 0.01}, "threshold_shift_V": -0.147, "largest_force_left_eV_per_angstrom": 0.107, "dopants": {"Al": {"effective_coordination_number": 3.79, "oxygen_bond_angstrom": 1.759, "share_of_its_oxygens_on_Si": 0.43, "share_of_its_oxygens_on_Hf": 0.14}, "W": {"effective_coordination_number": 3.93, "oxygen_bond_angstrom": 1.793, "share_of_its_oxygens_on_Si": 0.06, "share_of_its_oxygens_on_Hf": 0.38}}, "Si_O_Si_bridges": 45, "oxygens_on_one_Si": 6, "O_O_bonds": 0}, "structure_from_the_learned_potentials": {"cell_angstrom": [10.5, 10.5, 30.0], "elements": "O O O O Si O O Si O O O Si O O Si O O Si O O O O O O O O O O Si O Si O Si O O Si O Si O O O O Si O Si O O Si O O Si Si Si O O Si O O O O O Si Si O Si Si O Si Si Si O O O O O O O O O O Hf Hf Hf Hf Hf O Hf O O Hf Hf O O O O O O O O Hf O O O Hf Hf O Hf O O Hf Hf O Hf O O Hf O O O O O O Hf O O Hf Hf Hf O O Hf Hf Hf O Hf O O O O O O O O O O W O O O W W O O O O O Al O Al O O Al O W Al O O O O O", "tags": "01000010101100001000110010110110011101110110101010101000111111100011011021212121222121112212122222112212122111122221211112211211211122221111122111111111111111111111111111", "positions_angstrom": [[1.927, 1.31, 7.862], [6.821, 6.395, 12.386], [3.949, 4.829, 6.091], [0.362, 1.265, 5.741], [1.901, 1.433, 6.229], [4.692, 8.739, 5.607], [1.158, 5.79, 14.872], [2.369, 4.428, 6.221], [7.875, 0.153, 18.95], [0.579, 6.617, 7.665], [9.473, 6.201, 13.186], [5.153, 5.958, 12.797], [9.398, 4.539, 7.442], [5.057, 4.369, 8.292], [8.849, 8.543, 6.286], [2.846, 0.21, 5.715], [0.168, 9.827, 12.088], [0.757, 1.27, 8.978], [10.086, 7.746, 5.565], [2.122, 8.178, 6.086], [7.349, 8.73, 10.181], [8.482, 4.364, 11.804], [7.41, 8.107, 5.654], [7.438, 3.297, 8.667], [5.234, 2.787, 10.326], [5.612, 6.641, 6.9], [4.494, 8.144, 9.915], [1.954, 8.101, 10.865], [5.364, 5.053, 6.861], [0.589, 4.191, 12.166], [4.153, 3.243, 11.46], [6.166, 9.104, 7.725], [8.04, 3.655, 7.19], [2.768, 3.783, 10.816], [0.415, 5.006, 9.774], [8.631, 7.995, 9.476], [9.86, 1.13, 8.174], [9.147, 10.245, 12.522], [3.966, 1.865, 12.317], [0.664, 2.466, 10.042], [2.357, 2.89, 5.667], [3.528, 9.659, 11.976], [7.65, 5.572, 11.123], [6.804, 4.389, 6.38], [1.14, 3.866, 10.696], [1.598, 4.3, 7.676], [2.465, 0.817, 16.279], [5.981, 8.136, 6.417], [5.931, 10.406, 12.276], [1.528, 5.65, 5.466], [4.402, 0.319, 12.654], [9.491, 1.085, 6.587], [6.069, 3.792, 9.386], [8.904, 10.156, 6.135], [3.611, 9.394, 7.913], [0.962, 7.053, 6.147], [4.779, 4.434, 12.383], [10.036, 8.422, 10.059], [8.446, 6.463, 10.037], [1.175, 10.428, 9.777], [6.38, 5.054, 10.322], [6.79, 10.146, 10.856], [3.524, 8.209, 11.224], [8.875, 8.168, 7.861], [4.966, 9.235, 8.804], [0.256, 5.11, 8.18], [4.122, 7.016, 12.146], [9.712, 4.634, 12.903], [3.306, 9.262, 6.313], [0.75, 9.202, 10.729], [5.606, 10.466, 9.738], [8.444, 2.309, 6.367], [2.572, 6.552, 24.472], [2.422, 0.19, 20.802], [2.568, 1.302, 24.475], [7.866, 5.249, 18.916], [6.07, 8.992, 24.53], [6.236, 2.755, 20.329], [4.317, 1.342, 22.52], [10.057, 4.443, 16.873], [9.571, 5.18, 23.0], [4.32, 2.595, 24.105], [0.821, 7.844, 24.102], [9.671, 4.334, 18.867], [7.819, 7.845, 24.102], [0.746, 0.23, 18.682], [0.819, 6.801, 20.466], [2.324, 4.501, 16.978], [7.819, 1.344, 22.52], [0.82, 2.594, 24.103], [0.876, 1.572, 20.34], [2.571, 8.992, 24.534], [10.267, 1.737, 16.208], [0.822, 4.066, 22.714], [0.816, 1.343, 22.518], [2.571, 3.743, 24.532], [9.569, 6.549, 24.472], [7.818, 6.594, 22.518], [4.232, 5.523, 18.939], [2.587, 9.314, 19.215], [6.068, 6.551, 24.472], [9.57, 3.74, 24.526], [4.274, 8.237, 18.935], [2.573, 10.43, 23.006], [9.551, 9.32, 19.367], [6.07, 1.302, 24.475], [6.07, 5.181, 23.001], [7.456, 7.141, 15.096], [9.581, 5.42, 20.813], [7.856, 6.767, 20.388], [4.38, 1.622, 20.322], [7.82, 9.317, 22.714], [6.07, 10.431, 23.005], [9.571, 8.989, 24.526], [6.071, 3.742, 24.529], [7.789, 1.468, 20.429], [4.318, 6.592, 22.515], [2.428, 8.919, 17.152], [9.545, 7.962, 20.856], [4.317, 3.01, 18.751], [6.054, 5.447, 20.798], [4.32, 4.065, 22.715], [4.32, 7.843, 24.102], [9.654, 0.23, 20.882], [3.926, 0.385, 14.269], [7.821, 2.595, 24.103], [6.074, 9.348, 19.0], [5.921, 4.374, 18.984], [4.32, 9.315, 22.716], [2.579, 5.426, 20.87], [2.626, 4.197, 19.103], [4.32, 6.869, 20.436], [9.572, 10.43, 23.003], [0.824, 9.317, 22.716], [2.571, 5.18, 23.002], [7.82, 4.067, 22.713], [6.067, 0.215, 20.839], [8.012, 8.141, 18.863], [1.982, 3.044, 14.722], [2.559, 7.952, 20.732], [9.455, 2.655, 19.99], [9.571, 1.298, 24.475], [0.819, 6.591, 22.518], [2.569, 2.724, 20.602], [9.718, 3.721, 14.257], [1.042, 4.338, 15.743], [4.384, 8.246, 15.352], [6.972, 2.967, 17.758], [6.038, 0.378, 16.923], [3.004, 9.424, 15.567], [5.871, 6.991, 15.946], [1.783, 8.922, 14.512], [6.133, 8.24, 17.182], [6.137, 7.974, 20.533], [4.747, 2.623, 15.665], [9.328, 0.902, 13.573], [8.193, 7.294, 13.512], [0.738, 8.236, 19.004], [9.328, 2.058, 14.805], [0.863, 5.38, 19.012], [5.901, 5.545, 16.951], [3.234, 1.916, 15.095], [5.155, 6.051, 14.381], [6.285, 2.014, 16.411], [1.006, 1.35, 17.296], [8.219, 0.332, 11.241], [7.556, 2.067, 15.183], [8.38, 8.912, 13.034], [4.279, 0.183, 18.969], [1.151, 2.696, 18.514]]}, "structure_after_r2SCAN": {"cell_angstrom": [10.5, 10.5, 30.0], "elements": "O O O O Si O O Si O O O Si O O Si O O Si O O O O O O O O O O Si O Si O Si O O Si O Si O O O O Si O Si O O Si O O Si Si Si O O Si O O O O O Si Si O Si Si O Si Si Si O O O O O O O O O O Hf Hf Hf Hf Hf O Hf O O Hf Hf O O O O O O O O Hf O O O Hf Hf O Hf O O Hf Hf O Hf O O Hf O O O O O O Hf O O Hf Hf Hf O O Hf Hf Hf O Hf O O O O O O O O O O W O O O W W O O O O O Al O Al O O Al O W Al O O O O O", "tags": "01000010101100001000110010110110011101110110101010101000111111100011011021212121222121112212122222112212122111122221211112211211211122221111122111111111111111111111111111", "positions_angstrom": [[1.927, 1.31, 7.862], [6.828, 6.422, 12.367], [3.949, 4.829, 6.091], [0.362, 1.265, 5.741], [1.901, 1.433, 6.229], [4.692, 8.739, 5.607], [1.166, 5.807, 14.853], [2.369, 4.428, 6.221], [7.929, 0.163, 18.904], [0.579, 6.617, 7.665], [9.476, 6.239, 13.121], [5.17, 5.983, 12.804], [9.398, 4.539, 7.442], [5.057, 4.369, 8.292], [8.849, 8.543, 6.286], [2.846, 0.21, 5.715], [0.18, 9.842, 12.064], [0.757, 1.27, 8.978], [10.086, 7.746, 5.565], [2.122, 8.178, 6.086], [7.371, 8.747, 10.183], [8.482, 4.372, 11.787], [7.41, 8.107, 5.654], [7.438, 3.297, 8.667], [5.251, 2.805, 10.331], [5.612, 6.641, 6.9], [4.505, 8.147, 9.916], [1.973, 8.113, 10.875], [5.364, 5.053, 6.861], [0.597, 4.212, 12.148], [4.164, 3.275, 11.454], [6.166, 9.104, 7.725], [8.04, 3.655, 7.19], [2.783, 3.813, 10.8], [0.423, 5.007, 9.768], [8.644, 8.002, 9.477], [9.86, 1.13, 8.174], [9.164, 10.287, 12.482], [3.966, 1.893, 12.296], [0.683, 2.466, 10.043], [2.357, 2.89, 5.667], [3.565, 9.688, 11.956], [7.654, 5.591, 11.116], [6.804, 4.389, 6.38], [1.154, 3.872, 10.689], [1.598, 4.3, 7.676], [2.533, 0.881, 16.257], [5.981, 8.136, 6.417], [5.959, 10.459, 12.254], [1.528, 5.65, 5.466], [4.427, 0.357, 12.635], [9.491, 1.085, 6.587], [6.076, 3.807, 9.386], [8.904, 10.156, 6.135], [3.611, 9.394, 7.913], [0.962, 7.053, 6.147], [4.796, 4.461, 12.378], [10.059, 8.408, 10.047], [8.452, 6.472, 10.026], [1.18, 10.42, 9.757], [6.389, 5.079, 10.302], [6.81, 10.169, 10.838], [3.541, 8.228, 11.231], [8.875, 8.168, 7.861], [4.966, 9.235, 8.804], [0.256, 5.11, 8.18], [4.137, 7.039, 12.154], [9.718, 4.666, 12.871], [3.306, 9.262, 6.313], [0.763, 9.2, 10.718], [5.615, 10.473, 9.724], [8.444, 2.309, 6.367], [2.638, 6.56, 24.435], [2.477, 0.196, 20.76], [2.634, 1.311, 24.438], [7.932, 5.25, 18.894], [6.136, 9.0, 24.493], [6.314, 2.758, 20.268], [4.383, 1.35, 22.483], [10.102, 4.465, 16.849], [9.637, 5.189, 22.963], [4.386, 2.603, 24.067], [0.887, 7.852, 24.065], [9.739, 4.342, 18.842], [7.885, 7.853, 24.065], [0.802, 0.251, 18.628], [0.888, 6.812, 20.43], [2.372, 4.497, 16.93], [7.885, 1.353, 22.482], [0.886, 2.602, 24.066], [0.935, 1.577, 20.304], [2.637, 9.0, 24.497], [10.365, 1.816, 16.133], [0.888, 4.074, 22.677], [0.882, 1.351, 22.481], [2.636, 3.752, 24.495], [9.635, 6.557, 24.435], [7.883, 6.602, 22.48], [4.293, 5.525, 18.899], [2.655, 9.322, 19.188], [6.134, 6.559, 24.435], [9.636, 3.748, 24.488], [4.337, 8.24, 18.898], [2.638, 10.439, 22.968], [9.615, 9.315, 19.326], [6.136, 1.31, 24.438], [6.136, 5.189, 22.964], [7.507, 7.21, 15.061], [9.652, 5.426, 20.777], [7.922, 6.767, 20.355], [4.449, 1.636, 20.28], [7.886, 9.326, 22.677], [6.136, 10.439, 22.968], [9.637, 8.997, 24.488], [6.137, 3.751, 24.492], [7.861, 1.468, 20.391], [4.384, 6.6, 22.478], [2.482, 8.966, 17.111], [9.611, 7.97, 20.815], [4.38, 3.017, 18.714], [6.116, 5.453, 20.761], [4.386, 4.073, 22.678], [4.386, 7.851, 24.065], [9.715, 0.229, 20.839], [3.982, 0.431, 14.249], [7.886, 2.603, 24.066], [6.141, 9.352, 19.0], [5.988, 4.388, 18.949], [4.386, 9.324, 22.678], [2.647, 5.437, 20.83], [2.687, 4.207, 19.062], [4.379, 6.869, 20.399], [9.638, 10.438, 22.966], [0.89, 9.325, 22.679], [2.636, 5.188, 22.965], [7.886, 4.075, 22.676], [6.137, 0.223, 20.805], [8.07, 8.139, 18.839], [2.018, 3.075, 14.646], [2.625, 7.965, 20.699], [9.516, 2.66, 19.962], [9.636, 1.306, 24.438], [0.885, 6.6, 22.481], [2.625, 2.732, 20.558], [9.727, 3.768, 14.227], [1.073, 4.344, 15.71], [4.456, 8.328, 15.309], [7.005, 3.026, 17.669], [6.05, 0.463, 16.855], [3.059, 9.491, 15.538], [5.928, 7.071, 15.923], [1.847, 8.984, 14.476], [6.211, 8.328, 17.143], [6.197, 7.978, 20.509], [4.785, 2.713, 15.573], [9.379, 0.95, 13.518], [8.212, 7.342, 13.471], [0.807, 8.243, 18.969], [9.375, 2.101, 14.756], [0.928, 5.39, 18.98], [5.972, 5.638, 16.935], [3.275, 1.973, 15.052], [5.199, 6.087, 14.383], [6.318, 2.08, 16.319], [1.06, 1.384, 17.26], [8.238, 0.371, 11.197], [7.611, 2.094, 15.108], [8.382, 8.96, 12.985], [4.345, 0.194, 18.942], [1.186, 2.716, 18.483]]}, "run_times": ["melt and quench of 2 cells with the learned potential PET-MAD, 64 runs (170 atoms): 2,884 to 5,459 s each on 4 vCPUs (AMD EPYC).", "r²SCAN relaxation, 127 runs (170 atoms): 126 to 1,342 s each on 16 vCPUs (AMD EPYC, Intel Xeon).", "HSE06 single point, 4 runs (170 atoms): 478 to 1,537 s each on 16 vCPUs (AMD EPYC, Intel Xeon)."]}